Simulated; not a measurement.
{"formula": "Pd6CuAg", "space_group": "P4/mmm", "property": "Bader charges", "method": {"name": "r²SCAN, with Bader's analysis of the density", "program": "our DFT code", "known_error": "In our tests on over 100 crystals, our DFT code's and VASP's mean charges of an element differed by 0.01 e in the median, and by about 0.3 e at most, in perchlorates, where our DFT code's match a calculation with all the electrons."}, "notes": ["A Bader charge is not an oxidation state: in a salt it's usually smaller, and in an alloy it also counts how the atoms share the space.", "Our own script averages the atoms' charges, and gives any maximum of the density on a bond between two like atoms of a non-metal or metalloid to those atoms.", "Electrons between the atoms, as in an electride, count as an atom's unless the density has a maximum there."], "caution": "The crystal's structure or ground state is in some doubt; see the notes after the results.", "structure": {"cell": {"a": 3.894, "c": 7.8}, "sites": [["Pd", "1a", 0, 0, 0], ["Pd", "1b", 0, 0, 0.5], ["Pd", "4i", 0, 0.5, 0.2404], ["Cu", "1c", 0.5, 0.5, 0], ["Ag", "1d", 0.5, 0.5, 0.5]], "relaxed_in": "r²SCAN", "starting_structure": "a calculated one from the Alexandria database"}, "values": {"mean_charges_e": {"Pd": -0.08, "Cu": 0.32, "Ag": 0.16}, "mean_basin_volumes_Å3": {"Pd": 15.4, "Cu": 11.2, "Ag": 14.8}}, "ground_state": {"method": "r²SCAN", "program": "our DFT code", "energy_above_hull_meV_per_atom": 7, "magnetic_order": "ferromagnetic", "kind_of_order_is_decided_in_this_method": false}, "notes_on_the_results": {"notes": ["The remaining notes are on the crystal's structure and ground state.", "The magnetic order is undecided, since the lowest states are too close to rank with confidence. DFT often gives a metal weak moments that the real one lacks, so this one's may not be real."]}, "run_times": {"this_property": ["Our DFT code, r²SCAN single point with Bader charges (8 atoms, 810 k-points, spin-polarised): 1.8 min on 4 vCPUs (AMD EPYC)."]}}